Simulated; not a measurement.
{"material": "Pd₅In₃ on Si(111)", "family": "metallic compounds on silicon and germanium", "design": {"semiconductor": "Si", "face": "(111)", "contact": "Pd5In3"}, "name": "Pd₅In₃ on Si(111)", "semiconductor": "Si", "semiconductor_face": "(111)", "contact": "Pd5In3", "contact_structure": "relaxed from COD 1539292", "contact_space_group": "Pbam", "spin": "none, so any magnetic order is left out", "terminating_element": null, "segregated_element": null, "method": "Periodic cells of alternating semiconductor and contact, each with two interfaces and its own orientation of the contact, which takes the strain. The learned potential PET-MAD chose each cell's endings and arrangement. Our DFT code then relaxed all but the semiconductor's middle in r²SCAN (PAW, 480 eV). A barrier joins r²SCAN's Fermi level to the bulk's HSE06 band edges through the electrostatic potential in that middle, with spin–orbit coupling in the valence edge. It and the interface energy are means of the cell's two interfaces. The interface energy is against the bulk semiconductor and the strained contact, whose strain energy is the learned potential's, at the chemical potentials given, and against the pure element for any added atoms. A relaxation has settled once its forces are under 0.12 eV/Å and the next step promises under 0.03 eV, or once they are under 0.35 eV/Å and two steps have gained under 0.03 eV.", "check_against_measurements": {"summary": "This method failed its comparison with measurements on such contacts. Against published barriers of 12 compound contacts on Si and Ge, half of them sputtered nitrides and most with one reading, it was 0.30 eV off (root mean square). The difference between two contacts was 0.36 eV off, which is worse than the 0.26 eV of predicting none, and had the right sign in only 7 of 18 pairs that differ by 0.2 eV or more. Three of the nitrides, including the worst miss, had an amorphous layer at the interface, which the calculation lacks, but it fails without them too. SiGe and interface energies are unchecked. So these values are this method's, and aren't known to be a real contact's.", "properties": {}}, "notes": ["every interface is clean and at 0 K; the search lets the outer 3 to 4 Å of each crystal mix, which for a reactive metal can take up most or all of the contact, as that may be only 11 Å thick", "the search is short and can miss the lowest arrangement, and the barriers have no image lowering or band bending", "the k-mesh is shifted to leave out the zone's centre, so states at a band's very edge aren't sampled; a negative barrier means that the Fermi level lies in the band, and its size is rough", "VASP supplied the band edges' small steps from the k-mesh to the true extrema, and the spin–orbit shift"], "caution": "Some of these results are doubtful; see the notes after them.", "electron_barrier_eV": 0.64, "hole_barrier_eV": 0.47, "hse06_band_gap_eV": 1.12, "interface_energy_J_per_m2": 0.25, "values_are": "means over the cells", "cells_without_a_result": 0, "barrier_standard_error_eV": 0.1, "barrier_standard_error_is": "from the 0.14 eV by which such a contact's cells usually scatter", "chemical_potentials_against_the_elements_eV": {"Si": 0.0, "Pd": -0.47, "In": -0.78}, "cells": [{"contact_face": "(010)", "contact_strains_percent": [-0.5, -6.2], "area_angstrom2": 89.7, "formula": "In35Pd70Si99", "electron_barrier_eV": 0.66, "hole_barrier_eV": 0.46, "interface_energy_J_per_m2": 0.14, "depth_of_the_deepest_atom_whose_bonding_differs_from_the_bulks_angstrom": 3.9, "k_mesh": [4, 2, 1], "largest_force_eV_per_angstrom": 0.076, "relaxation_settled": true, "thickest_mixed_layer_angstrom": 2.4, "contact_atoms": 105, "contact_atoms_over_3.6_angstrom_from_the_semiconductors": 69, "structure_from_the_learned_potential": {"lattice_angstrom": [[0.0, 6.662, 0.0], [-13.463, -3.331, 0.0], [3.142, 1.233, 41.08]], "species": ["Pd", "Pd", "Pd", "In", "In", "In", "In", "Pd", "Pd", "In", "In", "In", "Pd", "Si", "Pd", "Pd", "Pd", "Pd", "Pd", "Pd", "Si", "Pd", "Si", "Si", "Si", "Pd", "Si", "Si", "Si", "Pd", "Pd", "Si", "Si", "Si", "Si", "Si", "Si", "Si", "Si", "Si", "Si", "Si", "Si", "Si", "Si", "Si", "Si", "Si", "Si", "Si", "Si", "Si", "Si", "Si", "Si", "Si", "Si", "Si", "Si", "Si", "Si", "Si", "Si", "Si", "Si", "Si", "Si", "Si", "Si", "Si", "Si", "Si", "Si", "Si", "Si", "Si", "Si", "Si", "Si", "Si", "Si", "Si", "Si", "Si", "Si", "Si", "Si", "Si", "Si", "Si", "Si", "Si", "Si", "Si", "Si", "Si", "Si", "Si", "Si", "Si", "Si", "Si", "Si", "Si", "Si", "Si", "Si", "Si", "Si", "Si", "Si", "Si", "Si", "Si", "Si", "Pd", "Si", "Si", "Pd", "Si", "Si", "Si", "Pd", "Si", "Pd", "Si", "Pd", "Pd", "Pd", "Pd", "Pd", "Pd", "Pd", "Pd", "In", "In", "In", "In", "Pd", "Pd", "In", "In", "Pd", "In", "Pd", "Pd", "In", "Pd", "Pd", "Pd", "Pd", "Pd", "In", "In", "In", "In", "Pd", "Pd", "Pd", "Pd", "Pd", "Pd", "Pd", "Pd", "In", "In", "In", "In", "Pd", "Pd", "Pd", "Pd", "In", "In", "In", "In", "Pd", "Pd", "Pd", "Pd", "Pd", "Pd", "Pd", "Pd", "In", "In", "In", "In", "Pd", "Pd", "Pd", "Pd", "Pd", "Pd", "Pd", "Pd", "In", "In", "In", "In", "Pd", "Pd", "Pd", "Pd"], "cartesian_positions_angstrom": [[-7.089, 4.062, -14.733], [-10.502, 1.593, -14.691], [-0.704, 2.375, -14.6], [-12.357, 3.573, -14.599], [-8.682, -0.483, -14.346], [-5.419, 1.926, -14.341], [-2.115, 4.709, -14.357], [-3.328, 0.412, -13.558], [-10.143, 4.238, -13.353], [-12.06, -0.085, -13.276], [-5.101, 4.927, -13.104], [-8.352, 2.221, -13.143], [-0.751, 0.138, -12.732], [-1.799, 2.345, -12.481], [-11.491, 2.302, -11.874], [-7.653, 4.71, -11.891], [-4.083, 2.573, -11.756], [-6.221, 0.804, -11.756], [-2.428, 4.865, -11.578], [-9.939, -0.224, -11.499], [-3.922, 0.202, -11.211], [-12.497, -1.743, -11.062], [-10.094, 4.11, -10.886], [-0.116, 5.758, -10.678], [-6.322, 3.002, -10.68], [-8.617, 2.226, -10.515], [-0.936, 3.31, -10.414], [-7.816, -0.178, -10.376], [-11.934, 0.497, -10.349], [-5.194, 5.119, -10.268], [-1.91, 0.797, -10.155], [-3.862, -0.041, -8.485], [-9.568, 3.393, -8.409], [0.006, 6.612, -8.36], [-5.806, 3.368, -8.322], [-1.837, 3.282, -8.229], [-11.542, 0.082, -8.111], [-7.69, 0.015, -8.097], [-3.819, 4.429, -7.558], [-11.527, -2.22, -7.535], [-1.919, 1.048, -7.503], [-5.709, 1.134, -7.501], [-9.606, 1.205, -7.445], [-7.701, 4.439, -7.426], [-0.012, 4.469, -7.376], [-7.693, 4.442, -5.104], [-3.846, 4.442, -5.104], [-5.77, 1.11, -5.104], [0.0, 4.442, -5.104], [-1.923, 1.11, -5.104], [-9.616, 1.11, -5.104], [-11.539, -2.221, -5.104], [-5.77, -1.11, -4.318], [-1.923, 5.552, -4.318], [-3.846, 2.221, -4.318], [-11.539, 2.221, -4.318], [0.0, 2.221, -4.318], [-7.693, 2.221, -4.318], [-9.616, -1.11, -4.318], [-5.77, -1.11, -1.963], [-1.923, 5.552, -1.963], [-3.846, 2.221, -1.963], [-11.539, 2.221, -1.963], [0.0, 2.221, -1.963], [-7.693, 2.221, -1.963], [-9.616, -1.11, -1.963], [-3.846, 0.0, -1.178], [0.0, 6.662, -1.178], [-1.923, 3.331, -1.178], [-9.616, 3.331, -1.178], [-11.539, 0.0, -1.178], [-5.77, 3.331, -1.178], [-7.693, 0.0, -1.178], [-3.846, 0.0, 1.178], [0.0, 6.662, 1.178], [-1.923, 3.331, 1.178], [-9.616, 3.331, 1.178], [-11.539, 0.0, 1.178], [-5.77, 3.331, 1.178], [-7.693, 0.0, 1.178], [-1.923, 1.11, 1.963], [-11.539, -2.221, 1.963], [0.0, 4.442, 1.963], [-7.693, 4.442, 1.963], [-9.616, 1.11, 1.963], [-3.846, 4.442, 1.963], [-5.77, 1.11, 1.963], [-1.923, 1.11, 4.318], [-11.539, -2.221, 4.318], [0.0, 4.442, 4.318], [-7.693, 4.442, 4.318], [-9.616, 1.11, 4.318], [-3.846, 4.442, 4.318], [-5.77, 1.11, 4.318], [0.0, 2.221, 5.104], [-9.616, -1.11, 5.104], [-11.539, 2.221, 5.104], [-5.77, -1.11, 5.104], [-7.693, 2.221, 5.104], [-1.923, 5.552, 5.104], [-3.846, 2.221, 5.104], [-1.945, 5.546, 7.43], [-3.872, 2.196, 7.428], [-11.554, 2.251, 7.433], [-0.023, 2.202, 7.473], [-7.754, 2.272, 7.466], [-5.769, -1.056, 7.49], [-9.643, -1.124, 7.568], [-1.974, 3.316, 8.16], [-11.594, 0.052, 8.23], [-0.031, 6.63, 8.236], [-5.713, 3.402, 8.246], [-7.707, 0.006, 8.323], [-3.801, 0.004, 8.308], [-9.672, 3.29, 8.395], [-6.911, 1.82, 9.735], [-2.502, 3.087, 10.412], [-11.686, 0.623, 10.497], [-9.598, 2.137, 10.524], [-0.239, 6.451, 10.572], [-3.458, -0.003, 10.678], [-5.72, 3.792, 10.704], [-12.434, -1.571, 11.174], [-8.017, 0.238, 11.121], [-0.614, 4.188, 11.27], [-10.351, -2.551, 11.537], [-8.015, 4.55, 11.357], [-5.748, -0.473, 11.465], [-4.335, 1.983, 11.612], [-1.642, 1.343, 11.713], [-3.529, 4.592, 11.887], [-11.947, 2.357, 12.136], [-10.144, -0.22, 12.112], [-6.942, 2.147, 12.382], [-1.616, 5.823, 13.338], [-9.418, 2.114, 13.554], [-12.934, -0.33, 13.493], [-5.971, 4.368, 13.561], [-7.81, -0.138, 13.696], [-11.054, -2.312, 13.888], [-2.713, 2.771, 14.053], [-5.214, 0.758, 14.143], [-0.744, 1.098, 14.968], [-12.419, 2.297, 14.992], [-10.636, 0.165, 15.074], [-3.735, 5.157, 14.925], [-8.763, -1.987, 15.312], [-7.171, 2.47, 15.16], [-6.331, -1.059, 16.04], [-3.405, 1.148, 16.163], [-10.114, 2.682, 16.358], [-13.6, 0.202, 16.194], [-8.381, 0.664, 16.729], [-5.012, 3.29, 16.603], [-11.818, -1.769, 16.65], [-1.705, 5.724, 16.632], [-9.321, -1.563, 17.964], [-5.856, 1.023, 17.829], [-12.671, 2.57, 17.796], [-2.546, 3.428, 17.776], [-7.586, 3.058, 17.907], [-4.176, 5.564, 17.897], [-10.988, 0.499, 17.964], [-0.88, 1.335, 17.9], [-6.716, -1.29, 18.999], [-3.378, 1.194, 19.08], [-10.128, 2.794, 19.142], [-13.514, 0.304, 19.066], [-8.408, 0.677, 19.537], [-5.042, 3.229, 19.446], [-11.826, -1.858, 19.469], [-1.684, 5.68, 19.454], [-7.368, 2.811, 20.725], [-4.018, 5.3, 20.73], [-10.788, 0.233, 20.754], [-0.674, 1.103, 20.753], [-9.074, -1.81, 20.809], [-5.705, 0.716, 20.77], [-12.469, 2.315, 20.758], [-2.341, 3.206, 20.763], [-6.336, 4.884, 22.038], [-2.986, 0.705, 22.036], [-9.71, 2.323, 22.007], [-13.1, -0.169, 22.089], [-8.013, 0.212, 22.442], [-4.648, 2.725, 22.396], [-11.399, -2.352, 22.382], [-1.28, 5.203, 22.425], [-10.559, -0.014, 23.55], [-7.154, 2.526, 23.538], [-0.457, 0.84, 23.575], [-3.801, 5.032, 23.529], [-8.847, 4.58, 23.703], [-5.465, 0.462, 23.74], [-12.273, 2.048, 23.79], [-2.139, 2.95, 23.717], [-6.308, 4.821, 24.855], [-2.917, 0.655, 24.835], [-9.736, 2.246, 24.809], [-13.192, -0.245, 24.936], [-7.972, 0.282, 25.279], [-4.595, 2.764, 25.243], [-11.454, -2.223, 25.118], [-1.267, 5.296, 25.323]]}, "structure_relaxed_in_r2scan": {"lattice_angstrom": [[0.0, 6.662, 0.0], [-13.463, -3.331, 0.0], [3.152, 1.234, 41.074]], "species": ["Pd", "Pd", "Pd", "In", "In", "In", "In", "Pd", "Pd", "In", "In", "In", "Pd", "Si", "Pd", "Pd", "Pd", "Pd", "Pd", "Pd", "Si", "Pd", "Si", "Si", "Si", "Pd", "Si", "Si", "Si", "Pd", "Pd", "Si", "Si", "Si", "Si", "Si", "Si", "Si", "Si", "Si", "Si", "Si", "Si", "Si", "Si", "Si", "Si", "Si", "Si", "Si", "Si", "Si", "Si", "Si", "Si", "Si", "Si", "Si", "Si", "Si", "Si", "Si", "Si", "Si", "Si", "Si", "Si", "Si", "Si", "Si", "Si", "Si", "Si", "Si", "Si", "Si", "Si", "Si", "Si", "Si", "Si", "Si", "Si", "Si", "Si", "Si", "Si", "Si", "Si", "Si", "Si", "Si", "Si", "Si", "Si", "Si", "Si", "Si", "Si", "Si", "Si", "Si", "Si", "Si", "Si", "Si", "Si", "Si", "Si", "Si", "Si", "Si", "Si", "Si", "Si", "Pd", "Si", "Si", "Pd", "Si", "Si", "Si", "Pd", "Si", "Pd", "Si", "Pd", "Pd", "Pd", "Pd", "Pd", "Pd", "Pd", "Pd", "In", "In", "In", "In", "Pd", "Pd", "In", "In", "Pd", "In", "Pd", "Pd", "In", "Pd", "Pd", "Pd", "Pd", "Pd", "In", "In", "In", "In", "Pd", "Pd", "Pd", "Pd", "Pd", "Pd", "Pd", "Pd", "In", "In", "In", "In", "Pd", "Pd", "Pd", "Pd", "In", "In", "In", "In", "Pd", "Pd", "Pd", "Pd", "Pd", "Pd", "Pd", "Pd", "In", "In", "In", "In", "Pd", "Pd", "Pd", "Pd", "Pd", "Pd", "Pd", "Pd", "In", "In", "In", "In", "Pd", "Pd", "Pd", "Pd"], "cartesian_positions_angstrom": [[-7.083, 4.056, -14.736], [-10.508, 1.574, -14.727], [-0.679, 2.413, -14.603], [-12.374, 3.557, -14.519], [-8.699, -0.49, -14.382], [-5.442, 1.937, -14.346], [-2.129, 4.724, -14.314], [-3.359, 0.431, -13.545], [-10.103, 4.226, -13.376], [-12.017, -0.088, -13.259], [-5.102, 4.93, -13.059], [-8.37, 2.2, -13.132], [-0.8, 0.166, -12.675], [-1.789, 2.384, -12.508], [-11.459, 2.313, -11.868], [-7.662, 4.723, -11.896], [-4.06, 2.58, -11.752], [-6.172, 0.817, -11.779], [-2.431, 4.863, -11.531], [-9.941, -0.211, -11.461], [-3.895, 0.21, -11.173], [-12.486, -1.732, -11.062], [-10.042, 4.124, -10.878], [-0.08, 5.76, -10.663], [-6.3, 3.012, -10.684], [-8.577, 2.218, -10.512], [-0.929, 3.279, -10.423], [-7.78, -0.159, -10.386], [-11.957, 0.508, -10.344], [-5.201, 5.129, -10.255], [-1.88, 0.76, -10.073], [-3.869, -0.032, -8.465], [-9.579, 3.401, -8.419], [0.006, 6.597, -8.319], [-5.812, 3.37, -8.317], [-1.857, 3.287, -8.231], [-11.537, 0.067, -8.11], [-7.68, 0.007, -8.1], [-3.829, 4.432, -7.553], [-11.527, -2.232, -7.527], [-1.922, 1.054, -7.489], [-5.716, 1.135, -7.498], [-9.6, 1.197, -7.457], [-7.706, 4.434, -7.428], [-0.013, 4.448, -7.374], [-7.693, 4.442, -5.104], [-3.846, 4.442, -5.104], [-5.77, 1.11, -5.104], [0.0, 4.442, -5.104], [-1.923, 1.11, -5.104], [-9.616, 1.11, -5.104], [-11.539, -2.221, -5.104], [-5.77, -1.11, -4.318], [-1.923, 5.552, -4.318], [-3.846, 2.221, -4.318], [-11.539, 2.221, -4.318], [0.0, 2.221, -4.318], [-7.693, 2.221, -4.318], [-9.616, -1.11, -4.318], [-5.77, -1.11, -1.963], [-1.923, 5.552, -1.963], [-3.846, 2.221, -1.963], [-11.539, 2.221, -1.963], [0.0, 2.221, -1.963], [-7.693, 2.221, -1.963], [-9.616, -1.11, -1.963], [-3.846, 0.0, -1.178], [0.0, 6.662, -1.178], [-1.923, 3.331, -1.178], [-9.616, 3.331, -1.178], [-11.539, 0.0, -1.178], [-5.77, 3.331, -1.178], [-7.693, 0.0, -1.178], [-3.846, 0.0, 1.178], [0.0, 6.662, 1.178], [-1.923, 3.331, 1.178], [-9.616, 3.331, 1.178], [-11.539, 0.0, 1.178], [-5.77, 3.331, 1.178], [-7.693, 0.0, 1.178], [-1.923, 1.11, 1.963], [-11.539, -2.221, 1.963], [0.0, 4.442, 1.963], [-7.693, 4.442, 1.963], [-9.616, 1.11, 1.963], [-3.846, 4.442, 1.963], [-5.77, 1.11, 1.963], [-1.923, 1.11, 4.318], [-11.539, -2.221, 4.318], [0.0, 4.442, 4.318], [-7.693, 4.442, 4.318], [-9.616, 1.11, 4.318], [-3.846, 4.442, 4.318], [-5.77, 1.11, 4.318], [0.0, 2.221, 5.104], [-9.616, -1.11, 5.104], [-11.539, 2.221, 5.104], [-5.77, -1.11, 5.104], [-7.693, 2.221, 5.104], [-1.923, 5.552, 5.104], [-3.846, 2.221, 5.104], [-1.945, 5.549, 7.429], [-3.867, 2.194, 7.435], [-11.552, 2.251, 7.429], [-0.017, 2.205, 7.476], [-7.751, 2.271, 7.458], [-5.756, -1.066, 7.494], [-9.634, -1.116, 7.56], [-1.964, 3.316, 8.16], [-11.582, 0.052, 8.213], [-0.029, 6.633, 8.226], [-5.712, 3.387, 8.252], [-7.69, 0.005, 8.287], [-3.797, -0.0, 8.31], [-9.668, 3.302, 8.364], [-6.973, 1.827, 9.741], [-2.521, 3.078, 10.412], [-11.644, 0.602, 10.496], [-9.641, 2.154, 10.5], [-0.251, 6.47, 10.566], [-3.45, -0.014, 10.676], [-5.726, 3.795, 10.695], [-12.412, -1.597, 11.145], [-8.02, 0.238, 11.138], [-0.583, 4.175, 11.158], [-10.331, -2.552, 11.561], [-7.999, 4.537, 11.336], [-5.752, -0.458, 11.446], [-4.346, 1.976, 11.567], [-1.634, 1.375, 11.726], [-3.538, 4.58, 11.896], [-11.971, 2.352, 12.143], [-10.14, -0.231, 12.138], [-6.91, 2.157, 12.409], [-1.606, 5.824, 13.287], [-9.396, 2.115, 13.522], [-12.962, -0.332, 13.448], [-5.963, 4.386, 13.548], [-7.792, -0.139, 13.716], [-11.073, -2.317, 13.907], [-2.694, 2.794, 14.066], [-5.226, 0.767, 14.147], [-0.744, 1.086, 14.96], [-12.421, 2.278, 14.972], [-10.648, 0.175, 15.073], [-3.73, 5.182, 14.926], [-8.776, -1.98, 15.286], [-7.172, 2.515, 15.181], [-6.33, -1.107, 16.07], [-3.399, 1.151, 16.154], [-10.113, 2.687, 16.365], [-13.583, 0.197, 16.197], [-8.369, 0.665, 16.707], [-4.988, 3.282, 16.603], [-11.818, -1.767, 16.647], [-1.701, 5.718, 16.628], [-9.299, -1.581, 17.949], [-5.835, 1.004, 17.809], [-12.658, 2.552, 17.762], [-2.526, 3.412, 17.766], [-7.56, 3.036, 17.942], [-4.149, 5.547, 17.905], [-10.959, 0.491, 17.98], [-0.861, 1.316, 17.899], [-6.708, -1.291, 19.012], [-3.363, 1.192, 19.074], [-10.122, 2.795, 19.146], [-13.506, 0.301, 19.058], [-8.399, 0.671, 19.536], [-5.029, 3.221, 19.445], [-11.815, -1.861, 19.465], [-1.672, 5.674, 19.466], [-7.363, 2.816, 20.725], [-4.013, 5.301, 20.722], [-10.791, 0.224, 20.761], [-0.662, 1.103, 20.749], [-9.073, -1.809, 20.82], [-5.691, 0.724, 20.756], [-12.459, 2.309, 20.744], [-2.332, 3.203, 20.765], [-6.335, 4.895, 22.043], [-2.983, 0.703, 22.039], [-9.713, 2.329, 21.99], [-13.107, -0.17, 22.096], [-8.017, 0.211, 22.438], [-4.64, 2.725, 22.394], [-11.404, -2.36, 22.401], [-1.266, 5.208, 22.43], [-10.582, -0.001, 23.536], [-7.166, 2.542, 23.506], [-0.472, 0.854, 23.576], [-3.813, 5.043, 23.51], [-8.859, 4.598, 23.74], [-5.488, 0.471, 23.738], [-12.278, 2.06, 23.81], [-2.139, 2.966, 23.738], [-6.306, 4.829, 24.86], [-2.928, 0.656, 24.838], [-9.733, 2.26, 24.808], [-13.186, -0.234, 24.957], [-8.013, 0.26, 25.279], [-4.608, 2.764, 25.226], [-11.456, -2.212, 25.149], [-1.251, 5.324, 25.34]]}}, {"contact_face": "(010)", "contact_strains_percent": [1.0, -4.9], "area_angstrom2": 115.3, "formula": "In45Pd87Si134", "electron_barrier_eV": 0.63, "hole_barrier_eV": 0.49, "interface_energy_J_per_m2": 0.36, "depth_of_the_deepest_atom_whose_bonding_differs_from_the_bulks_angstrom": 3.9, "k_mesh": [4, 2, 1], "largest_force_eV_per_angstrom": 0.055, "relaxation_settled": true, "thickest_mixed_layer_angstrom": 3.3, "contact_atoms": 132, "contact_atoms_over_3.6_angstrom_from_the_semiconductors": 86, "structure_from_the_learned_potential": {"lattice_angstrom": [[-1.923, 9.993, 0.0], [-11.539, 0.0, 0.0], [-0.196, -3.852, 41.778]], "species": ["Pd", "Pd", "Pd", "Pd", "Pd", "In", "In", "In", "In", "In", "In", "Pd", "In", "In", "In", "Pd", "Pd", "Pd", "Pd", "Pd", "Pd", "Si", "Pd", "In", "Pd", "Pd", "Si", "Si", "Si", "Pd", "Si", "Si", "Si", "Si", "Si", "Pd", "Pd", "Pd", "Pd", "Pd", "Si", "Si", "Si", "Si", "Si", "Si", "Si", "Si", "Si", "Si", "Si", "Si", "Si", "Si", "Si", "Si", "Si", "Si", "Si", "Si", "Si", "Si", "Si", "Si", "Si", "Si", "Si", "Si", "Si", "Si", "Si", "Si", "Si", "Si", "Si", "Si", "Si", "Si", "Si", "Si", "Si", "Si", "Si", "Si", "Si", "Si", "Si", "Si", "Si", "Si", "Si", "Si", "Si", "Si", "Si", "Si", "Si", "Si", "Si", "Si", "Si", "Si", "Si", "Si", "Si", "Si", "Si", "Si", "Si", "Si", "Si", "Si", "Si", "Si", "Si", "Si", "Si", "Si", "Si", "Si", "Si", "Si", "Si", "Si", "Si", "Si", "Si", "Si", "Si", "Si", "Si", "Si", "Si", "Si", "Si", "Si", "Si", "Si", "Si", "Si", "Si", "Si", "Si", "Si", "Si", "Si", "Si", "Si", "Pd", "Si", "Si", "Si", "Si", "Si", "Si", "Si", "Si", "Pd", "Si", "Pd", "Si", "Pd", "Si", "Pd", "Si", "Pd", "Si", "Si", "Si", "Si", "Pd", "Pd", "Pd", "Pd", "In", "Pd", "Pd", "Si", "Pd", "Pd", "In", "In", "In", "In", "Pd", "Pd", "In", "In", "In", "Pd", "In", "Pd", "In", "Pd", "Pd", "Pd", "Pd", "Pd", "Pd", "Pd", "Pd", "In", "In", "In", "In", "In", "Pd", "Pd", "Pd", "Pd", "Pd", "Pd", "Pd", "Pd", "Pd", "Pd", "In", "In", "In", "In", "In", "Pd", "Pd", "Pd", "Pd", "Pd", "In", "In", "In", "In", "In", "Pd", "Pd", "Pd", "Pd", "Pd", "Pd", "Pd", "Pd", "Pd", "Pd", "In", "In", "In", "In", "In", "Pd", "Pd", "Pd", "Pd", "Pd", "Pd", "Pd", "Pd", "Pd", "Pd", "In", "In", "In", "In", "In", "Pd", "Pd", "Pd", "Pd", "Pd"], "cartesian_positions_angstrom": [[-9.211, 3.273, -14.781], [-7.549, 7.2, -14.88], [-2.615, 5.362, -14.583], [-4.129, 1.367, -14.605], [-12.549, 9.238, -14.529], [-1.682, 0.101, -14.478], [-10.009, 8.272, -14.538], [-6.704, 2.338, -14.317], [-11.781, 4.143, -14.232], [-5.116, 6.405, -14.123], [-7.21, 9.276, -13.278], [-11.734, 6.651, -13.248], [-10.45, 1.599, -13.081], [-3.981, 3.586, -13.013], [-8.72, 5.45, -13.199], [-2.948, 7.695, -12.815], [-1.694, 2.083, -12.61], [-7.968, 0.299, -12.694], [-8.24, 3.032, -12.06], [-1.876, 5.069, -11.797], [-6.238, 5.337, -11.595], [-3.798, 9.767, -11.681], [-5.499, 1.572, -11.788], [-12.125, 8.846, -11.702], [-5.433, 7.982, -11.633], [-9.595, 7.709, -11.671], [-3.882, 6.192, -10.924], [-11.304, 6.016, -10.811], [-7.476, 7.251, -10.591], [-11.559, 0.917, -10.568], [-10.204, 3.188, -10.515], [-1.089, 3.278, -10.565], [-8.844, 9.755, -10.579], [-6.525, 3.259, -10.482], [-6.42, 9.797, -10.449], [-4.14, 3.854, -10.314], [-9.004, 5.269, -10.526], [-2.79, 8.241, -10.04], [-2.729, 1.407, -10.025], [-8.756, 1.258, -9.949], [-11.51, 6.572, -8.415], [-3.841, 6.686, -8.359], [-13.442, 9.991, -8.32], [-7.678, 6.719, -8.28], [-1.907, 3.304, -8.286], [-9.594, 3.32, -8.218], [-5.797, 3.318, -8.233], [-9.525, 9.944, -8.22], [-5.786, 10.007, -8.165], [-1.865, 7.729, -7.542], [-3.829, 4.469, -7.538], [-7.686, 4.492, -7.47], [-9.588, 1.062, -7.479], [-9.641, 7.721, -7.485], [-1.876, 1.091, -7.458], [-5.736, 7.765, -7.453], [-11.535, 4.42, -7.445], [-5.761, 1.119, -7.401], [-7.693, 4.442, -5.104], [-9.616, 7.773, -5.104], [-9.616, 1.11, -5.104], [-3.846, 4.442, -5.104], [-5.77, 7.773, -5.104], [-5.77, 1.11, -5.104], [-11.539, 4.442, -5.104], [-1.923, 7.773, -5.104], [-1.923, 1.11, -5.104], [-5.77, 5.552, -4.318], [-7.693, 8.883, -4.318], [-7.693, 2.221, -4.318], [-1.923, 5.552, -4.318], [-3.846, 8.883, -4.318], [-3.846, 2.221, -4.318], [-9.616, 5.552, -4.318], [-11.539, 8.883, -4.318], [-11.539, 2.221, -4.318], [-5.77, 5.552, -1.963], [-7.693, 8.883, -1.963], [-7.693, 2.221, -1.963], [-1.923, 5.552, -1.963], [-3.846, 8.883, -1.963], [-3.846, 2.221, -1.963], [-9.616, 5.552, -1.963], [-11.539, 8.883, -1.963], [-11.539, 2.221, -1.963], [-3.846, 6.662, -1.178], [-5.77, 9.993, -1.178], [-5.77, 3.331, -1.178], [-11.539, 6.662, -1.178], [-1.923, 9.993, -1.178], [-1.923, 3.331, -1.178], [-7.693, 6.662, -1.178], [-9.616, 9.993, -1.178], [-9.616, 3.331, -1.178], [-3.846, 6.662, 1.178], [-5.77, 9.993, 1.178], [-5.77, 3.331, 1.178], [-11.539, 6.662, 1.178], [-1.923, 9.993, 1.178], [-1.923, 3.331, 1.178], [-7.693, 6.662, 1.178], [-9.616, 9.993, 1.178], [-9.616, 3.331, 1.178], [-1.923, 7.773, 1.963], [-1.923, 1.11, 1.963], [-3.846, 4.442, 1.963], [-9.616, 7.773, 1.963], [-9.616, 1.11, 1.963], [-11.539, 4.442, 1.963], [-5.77, 7.773, 1.963], [-5.77, 1.11, 1.963], [-7.693, 4.442, 1.963], [-1.923, 7.773, 4.318], [-1.923, 1.11, 4.318], [-3.846, 4.442, 4.318], [-9.616, 7.773, 4.318], [-9.616, 1.11, 4.318], [-11.539, 4.442, 4.318], [-5.77, 7.773, 4.318], [-5.77, 1.11, 4.318], [-7.693, 4.442, 4.318], [-11.539, 8.883, 5.104], [-11.539, 2.221, 5.104], [-1.923, 5.552, 5.104], [-7.693, 8.883, 5.104], [-7.693, 2.221, 5.104], [-9.616, 5.552, 5.104], [-3.846, 8.883, 5.104], [-3.846, 2.221, 5.104], [-5.77, 5.552, 5.104], [-5.718, 5.552, 7.41], [-11.563, 8.895, 7.435], [-7.691, 2.242, 7.458], [-3.832, 2.216, 7.469], [-9.62, 5.56, 7.476], [-11.535, 2.174, 7.485], [-1.922, 5.591, 7.487], [-7.762, 8.84, 7.48], [-3.895, 8.816, 7.512], [-1.883, 3.345, 8.205], [-5.751, 3.343, 8.209], [-9.632, 3.341, 8.228], [-11.528, 6.71, 8.256], [-5.86, 9.972, 8.216], [-7.643, 6.592, 8.249], [-7.736, 0.035, 8.266], [-1.954, 9.932, 8.321], [-3.859, 6.607, 8.432], [-3.682, 8.768, 10.284], [-6.95, 6.074, 10.456], [-5.826, 3.921, 10.49], [-11.671, 7.287, 10.539], [-1.793, 3.178, 10.533], [-12.846, 9.42, 10.592], [-9.583, 3.545, 10.576], [-6.083, 9.963, 10.558], [-7.889, 0.232, 10.619], [-4.408, 6.049, 10.751], [-2.265, 1.06, 11.342], [-1.781, 5.676, 11.426], [-7.644, 2.509, 11.393], [-9.628, 8.088, 11.68], [-5.815, 7.85, 11.643], [-10.634, 5.402, 11.76], [-3.754, 3.733, 11.758], [-9.816, 1.206, 11.744], [-11.44, 3.118, 11.999], [-7.88, 9.888, 12.129], [-8.417, 6.05, 12.308], [-3.232, 7.469, 12.374], [-2.649, 9.846, 12.678], [-5.913, 3.039, 12.903], [-3.519, 1.707, 13.223], [-8.732, 3.87, 13.258], [-11.586, 9.011, 13.411], [-7.377, 7.856, 13.488], [-3.542, 5.261, 13.555], [-12.423, 6.07, 13.573], [-10.183, 6.739, 14.126], [-10.866, 2.158, 14.132], [-4.996, 9.138, 14.354], [-6.475, 5.352, 14.335], [-8.133, 1.449, 14.395], [-1.762, 3.242, 14.424], [-5.644, 0.45, 14.421], [-2.271, 7.851, 14.574], [-10.328, 4.463, 15.63], [-5.284, 2.729, 15.727], [-8.917, 8.48, 15.803], [-1.316, 5.506, 15.848], [-0.49, 0.409, 15.802], [-2.999, 1.404, 16.058], [-3.945, 6.353, 16.037], [-11.409, 9.526, 16.023], [-7.845, 3.581, 16.064], [-6.398, 7.469, 16.105], [-5.62, 4.827, 17.331], [-10.597, 6.803, 17.099], [-4.064, 8.806, 17.181], [-7.073, 0.929, 17.056], [-0.554, 2.867, 16.996], [-2.996, 3.805, 17.61], [-8.079, 5.862, 17.576], [-1.503, 7.806, 17.523], [-6.539, 9.833, 17.567], [-9.571, 1.846, 17.521], [-3.502, 6.304, 18.775], [-8.507, 8.328, 18.657], [-0.041, 0.326, 18.629], [-5.045, 2.327, 18.683], [-10.058, 4.304, 18.609], [-6.002, 7.32, 18.877], [-11.01, 9.301, 18.797], [-2.543, 1.307, 18.837], [-7.557, 3.314, 18.838], [-1.005, 5.312, 18.763], [-5.512, 4.805, 20.032], [-10.512, 6.8, 19.9], [-3.967, 8.828, 19.965], [-7.059, 0.812, 19.888], [-0.516, 2.816, 19.886], [-3.073, 3.819, 20.38], [-8.082, 5.841, 20.362], [-1.547, 7.805, 20.318], [-6.55, 9.843, 20.362], [-9.642, 1.816, 20.323], [-6.324, 7.469, 21.606], [-11.337, 9.421, 21.528], [-2.858, 1.448, 21.601], [-7.883, 3.43, 21.535], [-1.327, 5.434, 21.574], [-3.82, 6.454, 21.632], [-8.831, 8.441, 21.592], [-0.363, 0.449, 21.594], [-5.368, 2.423, 21.607], [-10.379, 4.43, 21.558], [-6.131, 5.059, 22.791], [-11.126, 7.048, 22.796], [-4.574, 9.076, 22.848], [-7.66, 1.043, 22.749], [-1.122, 3.066, 22.86], [-3.701, 4.076, 23.229], [-8.691, 6.094, 23.207], [-2.151, 8.065, 23.228], [-5.235, 0.094, 23.276], [-10.244, 2.053, 23.229], [-1.671, 5.558, 24.362], [-6.652, 7.606, 24.338], [-11.669, 9.548, 24.252], [-3.191, 1.588, 24.355], [-8.214, 3.578, 24.207], [-4.152, 6.602, 24.518], [-9.154, 8.566, 24.563], [-0.696, 0.552, 24.575], [-5.709, 2.579, 24.548], [-10.697, 4.568, 24.477], [-6.134, 5.095, 25.528], [-11.177, 7.03, 25.591], [-4.651, 9.106, 25.642], [-7.714, 1.035, 25.505], [-1.141, 3.067, 25.68], [-3.634, 3.968, 25.986], [-8.567, 6.139, 25.998], [-2.118, 7.999, 26.045], [-5.168, 0.189, 26.137], [-10.21, 1.974, 26.061]]}, "structure_relaxed_in_r2scan": {"lattice_angstrom": [[-1.923, 9.993, 0.0], [-11.539, 0.0, 0.0], [-0.243, -3.873, 41.789]], "species": ["Pd", "Pd", "Pd", "Pd", "Pd", "In", "In", "In", "In", "In", "In", "Pd", "In", "In", "In", "Pd", "Pd", "Pd", "Pd", "Pd", "Pd", "Si", "Pd", "In", "Pd", "Pd", "Si", "Si", "Si", "Pd", "Si", "Si", "Si", "Si", "Si", "Pd", "Pd", "Pd", "Pd", "Pd", "Si", "Si", "Si", "Si", "Si", "Si", "Si", "Si", "Si", "Si", "Si", "Si", "Si", "Si", "Si", "Si", "Si", "Si", "Si", "Si", "Si", "Si", "Si", "Si", "Si", "Si", "Si", "Si", "Si", "Si", "Si", "Si", "Si", "Si", "Si", "Si", "Si", "Si", "Si", "Si", "Si", "Si", "Si", "Si", "Si", "Si", "Si", "Si", "Si", "Si", "Si", "Si", "Si", "Si", "Si", "Si", "Si", "Si", "Si", "Si", "Si", "Si", "Si", "Si", "Si", "Si", "Si", "Si", "Si", "Si", "Si", "Si", "Si", "Si", "Si", "Si", "Si", "Si", "Si", "Si", "Si", "Si", "Si", "Si", "Si", "Si", "Si", "Si", "Si", "Si", "Si", "Si", "Si", "Si", "Si", "Si", "Si", "Si", "Si", "Si", "Si", "Si", "Si", "Si", "Si", "Si", "Si", "Si", "Pd", "Si", "Si", "Si", "Si", "Si", "Si", "Si", "Si", "Pd", "Si", "Pd", "Si", "Pd", "Si", "Pd", "Si", "Pd", "Si", "Si", "Si", "Si", "Pd", "Pd", "Pd", "Pd", "In", "Pd", "Pd", "Si", "Pd", "Pd", "In", "In", "In", "In", "Pd", "Pd", "In", "In", "In", "Pd", "In", "Pd", "In", "Pd", "Pd", "Pd", "Pd", "Pd", "Pd", "Pd", "Pd", "In", "In", "In", "In", "In", "Pd", "Pd", "Pd", "Pd", "Pd", "Pd", "Pd", "Pd", "Pd", "Pd", "In", "In", "In", "In", "In", "Pd", "Pd", "Pd", "Pd", "Pd", "In", "In", "In", "In", "In", "Pd", "Pd", "Pd", "Pd", "Pd", "Pd", "Pd", "Pd", "Pd", "Pd", "In", "In", "In", "In", "In", "Pd", "Pd", "Pd", "Pd", "Pd", "Pd", "Pd", "Pd", "Pd", "Pd", "In", "In", "In", "In", "In", "Pd", "Pd", "Pd", "Pd", "Pd"], "cartesian_positions_angstrom": [[-9.206, 3.288, -14.799], [-7.533, 7.222, -14.888], [-2.615, 5.376, -14.602], [-4.108, 1.389, -14.609], [-12.536, 9.265, -14.525], [-1.666, 0.105, -14.47], [-9.985, 8.306, -14.543], [-6.698, 2.338, -14.326], [-11.779, 4.154, -14.252], [-5.097, 6.43, -14.134], [-7.211, 9.291, -13.276], [-11.727, 6.67, -13.276], [-10.448, 1.638, -13.081], [-3.981, 3.612, -12.992], [-8.697, 5.471, -13.205], [-2.97, 7.689, -12.81], [-1.699, 2.068, -12.596], [-8.002, 0.319, -12.688], [-8.241, 3.047, -12.078], [-1.875, 5.072, -11.807], [-6.218, 5.328, -11.553], [-3.8, 9.772, -11.68], [-5.503, 1.588, -11.807], [-12.132, 8.831, -11.713], [-5.445, 7.979, -11.6], [-9.613, 7.727, -11.7], [-3.89, 6.177, -10.91], [-11.286, 5.977, -10.798], [-7.509, 7.267, -10.582], [-11.517, 0.929, -10.58], [-10.189, 3.22, -10.47], [-1.076, 3.283, -10.559], [-8.849, 9.734, -10.583], [-6.554, 3.231, -10.462], [-6.446, 9.8, -10.441], [-4.146, 3.83, -10.268], [-8.984, 5.283, -10.557], [-2.778, 8.251, -10.059], [-2.722, 1.395, -10.004], [-8.687, 1.302, -9.958], [-11.52, 6.57, -8.428], [-3.839, 6.683, -8.374], [-13.451, 9.975, -8.31], [-7.682, 6.716, -8.27], [-1.915, 3.283, -8.264], [-9.601, 3.295, -8.175], [-5.806, 3.303, -8.231], [-9.542, 9.948, -8.217], [-5.786, 10.002, -8.155], [-1.869, 7.728, -7.532], [-3.831, 4.465, -7.536], [-7.698, 4.485, -7.469], [-9.598, 1.044, -7.468], [-9.647, 7.716, -7.489], [-1.877, 1.069, -7.442], [-5.73, 7.756, -7.457], [-11.537, 4.419, -7.443], [-5.769, 1.109, -7.403], [-7.693, 4.442, -5.104], [-9.616, 7.773, -5.104], [-9.616, 1.11, -5.104], [-3.846, 4.442, -5.104], [-5.77, 7.773, -5.104], [-5.77, 1.11, -5.104], [-11.539, 4.442, -5.104], [-1.923, 7.773, -5.104], [-1.923, 1.11, -5.104], [-5.77, 5.552, -4.318], [-7.693, 8.883, -4.318], [-7.693, 2.221, -4.318], [-1.923, 5.552, -4.318], [-3.846, 8.883, -4.318], [-3.846, 2.221, -4.318], [-9.616, 5.552, -4.318], [-11.539, 8.883, -4.318], [-11.539, 2.221, -4.318], [-5.77, 5.552, -1.963], [-7.693, 8.883, -1.963], [-7.693, 2.221, -1.963], [-1.923, 5.552, -1.963], [-3.846, 8.883, -1.963], [-3.846, 2.221, -1.963], [-9.616, 5.552, -1.963], [-11.539, 8.883, -1.963], [-11.539, 2.221, -1.963], [-3.846, 6.662, -1.178], [-5.77, 9.993, -1.178], [-5.77, 3.331, -1.178], [-11.539, 6.662, -1.178], [-1.923, 9.993, -1.178], [-1.923, 3.331, -1.178], [-7.693, 6.662, -1.178], [-9.616, 9.993, -1.178], [-9.616, 3.331, -1.178], [-3.846, 6.662, 1.178], [-5.77, 9.993, 1.178], [-5.77, 3.331, 1.178], [-11.539, 6.662, 1.178], [-1.923, 9.993, 1.178], [-1.923, 3.331, 1.178], [-7.693, 6.662, 1.178], [-9.616, 9.993, 1.178], [-9.616, 3.331, 1.178], [-1.923, 7.773, 1.963], [-1.923, 1.11, 1.963], [-3.846, 4.442, 1.963], [-9.616, 7.773, 1.963], [-9.616, 1.11, 1.963], [-11.539, 4.442, 1.963], [-5.77, 7.773, 1.963], [-5.77, 1.11, 1.963], [-7.693, 4.442, 1.963], [-1.923, 7.773, 4.318], [-1.923, 1.11, 4.318], [-3.846, 4.442, 4.318], [-9.616, 7.773, 4.318], [-9.616, 1.11, 4.318], [-11.539, 4.442, 4.318], [-5.77, 7.773, 4.318], [-5.77, 1.11, 4.318], [-7.693, 4.442, 4.318], [-11.539, 8.883, 5.104], [-11.539, 2.221, 5.104], [-1.923, 5.552, 5.104], [-7.693, 8.883, 5.104], [-7.693, 2.221, 5.104], [-9.616, 5.552, 5.104], [-3.846, 8.883, 5.104], [-3.846, 2.221, 5.104], [-5.77, 5.552, 5.104], [-5.71, 5.56, 7.41], [-11.552, 8.9, 7.43], [-7.684, 2.243, 7.456], [-3.828, 2.225, 7.46], [-9.603, 5.568, 7.475], [-11.523, 2.182, 7.482], [-1.925, 5.604, 7.49], [-7.751, 8.85, 7.471], [-3.885, 8.824, 7.514], [-1.88, 3.353, 8.187], [-5.749, 3.343, 8.203], [-9.617, 3.351, 8.23], [-11.518, 6.709, 8.247], [-5.857, 9.986, 8.199], [-7.629, 6.606, 8.246], [-7.728, 0.039, 8.264], [-1.931, 9.945, 8.315], [-3.852, 6.62, 8.428], [-3.607, 8.728, 10.213], [-6.941, 6.069, 10.444], [-5.836, 3.899, 10.486], [-11.648, 7.276, 10.536], [-1.814, 3.14, 10.506], [-12.834, 9.4, 10.594], [-9.573, 3.531, 10.575], [-6.084, 9.908, 10.536], [-7.858, 0.248, 10.618], [-4.406, 5.996, 10.769], [-2.309, 1.035, 11.342], [-1.773, 5.666, 11.39], [-7.626, 2.532, 11.428], [-9.622, 8.078, 11.708], [-5.789, 7.824, 11.638], [-10.623, 5.398, 11.8], [-3.748, 3.705, 11.765], [-9.813, 1.21, 11.7], [-11.452, 3.118, 11.943], [-7.882, 9.874, 12.108], [-8.39, 6.057, 12.289], [-3.248, 7.484, 12.353], [-2.675, 9.844, 12.678], [-5.88, 3.141, 12.949], [-3.534, 1.697, 13.247], [-8.713, 3.895, 13.309], [-11.623, 9.06, 13.375], [-7.371, 7.874, 13.489], [-3.493, 5.278, 13.551], [-12.495, 6.091, 13.543], [-10.291, 6.785, 14.157], [-10.882, 2.154, 14.086], [-4.988, 9.157, 14.357], [-6.53, 5.362, 14.389], [-8.146, 1.464, 14.403], [-1.756, 3.22, 14.407], [-5.673, 0.458, 14.408], [-2.264, 7.873, 14.592], [-10.304, 4.453, 15.625], [-5.277, 2.703, 15.748], [-8.901, 8.449, 15.815], [-1.304, 5.487, 15.821], [-0.46, 0.423, 15.83], [-2.961, 1.404, 16.108], [-3.944, 6.352, 16.027], [-11.386, 9.49, 15.996], [-7.83, 3.547, 16.116], [-6.373, 7.482, 16.111], [-5.601, 4.829, 17.35], [-10.599, 6.782, 17.114], [-4.042, 8.804, 17.203], [-7.074, 0.885, 17.065], [-0.539, 2.877, 17.006], [-2.986, 3.809, 17.612], [-8.065, 5.858, 17.57], [-1.486, 7.8, 17.514], [-6.526, 9.825, 17.568], [-9.559, 1.823, 17.523], [-3.502, 6.31, 18.767], [-8.51, 8.32, 18.659], [-0.047, 0.328, 18.638], [-5.045, 2.321, 18.684], [-10.055, 4.298, 18.597], [-6.005, 7.318, 18.893], [-11.014, 9.301, 18.805], [-2.546, 1.307, 18.868], [-7.558, 3.321, 18.865], [-1.008, 5.316, 18.784], [-5.501, 4.797, 20.051], [-10.503, 6.793, 19.91], [-3.958, 8.826, 19.983], [-7.056, 0.812, 19.902], [-0.505, 2.819, 19.894], [-3.059, 3.817, 20.39], [-8.074, 5.843, 20.361], [-1.535, 7.818, 20.321], [-6.546, 9.844, 20.354], [-9.642, 1.822, 20.323], [-6.321, 7.472, 21.611], [-11.329, 9.437, 21.526], [-2.858, 1.447, 21.606], [-7.886, 3.431, 21.542], [-1.32, 5.441, 21.583], [-3.815, 6.451, 21.622], [-8.818, 8.452, 21.594], [-0.362, 0.454, 21.621], [-5.368, 2.426, 21.605], [-10.376, 4.435, 21.569], [-6.137, 5.066, 22.794], [-11.123, 7.07, 22.784], [-4.568, 9.073, 22.85], [-7.653, 1.05, 22.759], [-1.124, 3.073, 22.871], [-3.71, 4.078, 23.229], [-8.708, 6.101, 23.21], [-2.155, 8.063, 23.246], [-5.24, 0.095, 23.283], [-10.251, 2.063, 23.243], [-1.672, 5.551, 24.35], [-6.654, 7.608, 24.328], [-11.664, 9.558, 24.23], [-3.184, 1.587, 24.329], [-8.212, 3.583, 24.199], [-4.174, 6.604, 24.509], [-9.162, 8.568, 24.581], [-0.702, 0.553, 24.595], [-5.715, 2.575, 24.544], [-10.7, 4.568, 24.503], [-6.152, 5.089, 25.547], [-11.208, 7.033, 25.593], [-4.683, 9.117, 25.644], [-7.74, 1.041, 25.519], [-1.171, 3.069, 25.708], [-3.65, 3.981, 25.97], [-8.572, 6.129, 25.992], [-2.165, 7.986, 26.045], [-5.202, 0.183, 26.15], [-10.235, 1.985, 26.076]]}}], "notes_on_the_results": {"notes": ["the chemical potentials given are in the middle of the range that the two crystals allow; the search could add or remove atoms at those, as if from a reservoir, and the interface energy includes what that gained; had the two crystals been their only source, with pure elements left over, the same cells would give about 0.7 J/m², or less if those elements reacted in turn", "in all of its cells the two crystals have mixed, so the interface isn't abrupt: the barrier there is that of the mixed layer found, and not of the contact's own crystal and face, and the interface energy includes the heat of that reaction, as far as this thin cell and short search let it go"]}, "run_times": ["structure search with the learned potential PET-MAD, 2 runs (204 to 266 atoms): 1,224 to 1,655 s each on 16 vCPUs (AMD EPYC).", "r²SCAN relaxation in our DFT code (204 atoms): 323 s on 16 vCPUs (AMD EPYC).", "r²SCAN single point in our DFT code (204 atoms): 1,152 s on 16 vCPUs (AMD EPYC).", "r²SCAN relaxation in our DFT code (266 atoms): 734 s on 60 vCPUs (AMD EPYC).", "r²SCAN single point in our DFT code (266 atoms): 224 s on 60 vCPUs (AMD EPYC)."]}